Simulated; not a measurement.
{"formula": "MnNi2CuN", "space_group": "P4/mmm", "property": "altermagnetism and spin splitting", "method": {"name": "r²SCAN", "program": "dft", "known_error": "Its classing of a given order agreed with a second analysis for all 137 antiferromagnets in our tests, so it is as sure as the calculated order and structure."}, "notes": ["In the calculated order, spins are opposed in all of the Mn–Mn pairs at 3.75 Å and in none at 3.82 Å. The real crystal's pattern can be another.", "The remaining notes are on the crystal's structure and ground state.", "r²SCAN can give a metal moments that are too large, or that the real one lacks, and can choose the wrong order."], "structure": {"cell": {"a": 3.747, "c": 3.819}, "sites": [["Mn", "1a", 0, 0, 0], ["Ni", "2e", 0, 0.5, 0.5], ["Cu", "1c", 0.5, 0.5, 0], ["N", "1b", 0, 0, 0.5]], "relaxed_in": "r²SCAN", "starting_structure": "a calculated one from the Alexandria database"}, "values": {"is_altermagnet": false, "largest_spin_moment_within_a_sphere_μB": 3.07}, "ground_state": {"method": "r²SCAN", "program": "dft", "energy_above_hull_meV_per_atom": 56, "magnetic_order": "antiferromagnetic"}, "notes_on_the_results": {"notes": ["It isn't an altermagnet, since a translation takes one spin's atoms to the other's, which makes the two spins' bands the same at every k-point. None of the orders that were searched is one."]}}